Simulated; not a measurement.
{"formula": "Rb2Eu(CO3)2", "space_group": "R-3m", "property": "refractive index and optical absorption", "method": {"name": "r²SCAN by independent particles, moved to HSE06's gap, without excitons, local fields, phonons or spin–orbit coupling", "program": "dft", "known_error": "We have no test on magnets, and in our tests on 54 other crystals with direct gaps over 1.2 eV, it missed the refractive index measured below the gap by 3% on average."}, "notes": ["The onsets share the error of HSE06's gap. In our tests on three rock-salt chalcogenides of divalent europium, HSE06's gap was 1 to 1.5 eV narrower than the measured one, and we have no test on its other compounds.", "The remaining notes are on the crystal's structure and ground state.", "r²SCAN can make the volume of a compound of divalent Eu 5% too small.", "r²SCAN puts europium's filled 4f states too high, so the real gap may be much wider than r²SCAN's.", "r²SCAN can choose the wrong magnetic order, or give one to a crystal that really has none."], "caution": "Some of these results are doubtful; see the notes after them.", "values": {"refractive_index_at_long_wavelengths": 1.63, "electronic_permittivity": 2.66, "refractive_index_at_589_nm": 1.66, "refractive_index_at_589_nm_by_polarisation": {"across c": 1.71, "along c": 1.56}, "birefringence_at_long_wavelengths": 0.134, "birefringence_at_589_nm": 0.146, "abbe_number": 22, "onset_of_direct_absorption_at_1_per_μm_eV": 3.1, "onset_above_band_gap_eV": 0.34, "onset_of_direct_absorption_at_10_per_μm_eV": 4.06, "direct_absorption_at_589_nm_per_μm": 0, "efficiency_of_an_ideal_solar_cell_0.5_μm_thick_by_direct_absorption_percent": 3.5}, "structure": {"cell": {"a": 5.604, "c": 19.13}, "sites": [["Rb", "6c", 0, 0, 0.2081], ["Eu", "3a", 0, 0, 0], ["C", "6c", 0, 0, 0.4126], ["O", "18h", 0.133, 0.867, 0.5872]], "relaxed_in": "r²SCAN", "starting_structure": "a calculated one, made by putting other elements into a structure from the Materials Project or the Crystallography Open Database and relaxing it with the learned potential PET-OMat"}, "ground_state": {"method": "r²SCAN", "program": "dft", "energy_above_hull_meV_per_atom": 4, "magnetic_order": "ferromagnetic", "kind_of_order_is_decided_in_this_method": false}, "notes_on_the_results": {"notes": ["Every transition is moved up by 2.10 eV, which makes the least direct gap 2.78 eV, as in HSE06. That is also its band gap, to within 0.02 eV.", "The transition across r²SCAN's least direct gap, at Γ, is forbidden or nearly so: its Kane energy 2|p|²/m is under 0.01 eV. No transition at that point up to 3.0 eV higher has a mean Kane energy of 1 eV.", "Direct absorption that is under 1 per μm, but can still matter in a thick piece, begins at the least direct gap of 2.78 eV.", "The polarisations' onsets lie close together: their spread, from where one reaches 1 per μm to where all do, is 0.08 eV.", "Up to 10 eV, the mean ε₂, smoothed by 0.1 eV, has peaks of 1.1 at 4.2 eV, 0.40 at 5.3 eV and 4.3 at 9.7 eV.", "Sunlight (AM1.5G) offers 3.4 mA/cm² above the band gap of 2.77 eV, of which a film 500 nm thick on a mirror, with no reflection at its front, absorbs 1.5. With only the radiative loss of a perfect absorber with that gap, a film's efficiency would be 3.5%. That is as uncertain as the absorption near the edge.", "The shift exceeds the gap that it corrects, so the strength of the absorption near the edge is uncertain. Where that absorption is strong, the index is uncertain too, even at long wavelengths. In a magnet one shift for all transitions is crude, and those within an ion's own shell, which colour many such crystals, are missing. Local fields, which are strong in a molecule or a molecular ion, would lower the index most along its bonds, and can halve the birefringence, though they hardly changed a carbonate's. r²SCAN misplaces the f levels of Eu, so the transitions from or to them are unreliable.", "The remaining notes are on the crystal's structure and ground state.", "The magnetic order is undecided, since the lowest states are too close to rank with confidence.", "The gap depends on the order: in r²SCAN and on the same k-points, another state, with opposed spins and no net moment, has a gap that is 0.07 eV wider."]}, "run_times": {"this_property": ["HSE06 single point with band energies (11 atoms, 50 k-points, bands at 4 k-points, spin-polarised): 39 s on 16 vCPUs (Intel Xeon).", "r²SCAN single point with independent-particle optics (11 atoms, 242 k-points, 121-point k-mesh for the optics, 92 bands, k·p interpolation between the k-points, spin-polarised): 74 s on 4 vCPUs (Intel Xeon).", "r²SCAN single point with independent-particle optics (11 atoms, 242 k-points, 1 k-point for the optics, 28 empty bands, spin-polarised): 1.7 min on 4 vCPUs (Intel Xeon).", "Together these used 22 vCPU-minutes."]}}